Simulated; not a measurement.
{"formula": "Pd3Ag", "space_group": "Imm2", "property": "relaxed structure and formation energy", "method": {"name": "r²SCAN", "program": "dft", "known_error": "On alloys and other crystals with few anions or none in our tests, it missed measured formation enthalpies by 0.05 eV per atom and volumes by 1.5% on average. Its competing phases and elements may have used any of our builds. Put on one zero, their energies agreed within 0.13 meV per atom in nine of ten, but about one magnetic run in fifty ended in another state."}, "notes": ["A learned potential took the relaxation's first steps, and DFT finished it. No distortion of lower symmetry was looked for, except any that an order of spins or orbitals brings, so the crystal may be unstable against one.", "The hull is built from a list of measured and predicted phases of these elements, in the same method. Most of those were relaxed by a learned potential and then loosely by DFT, which in a few left the potential's cell as it was.", "In our tests the cohesive energies of 22 transition metals missed by 0.4 eV per atom on average, and a compound carries its elements' errors in proportion.", "The states at the Fermi level are averaged over about 0.1 eV.", "A label such as Pd1 counts that element's sites, in the structure's order.", "The formation energy is relative to fcc Pd (ferromagnetic in r²SCAN, unlike the real metal; the moments lower that metal by about 10 meV per Pd atom) and fcc Ag."], "caution": "Some of these results are doubtful; see the notes after them.", "values": {"formation_energy_eV_per_atom": -0.013, "energy_above_hull_meV_per_atom": 26, "cohesive_energy_eV_per_atom": 3.81, "band_gap_eV": 0.0, "states_at_fermi_level_per_eV_per_atom": 1.05, "unenhanced_sommerfeld_coefficient_mJ_per_K2_per_mol_of_atoms": 2.47, "density_g_per_cm3": 11.44, "volume_Å3_per_atom": 15.5, "magnetic_order": "ferromagnetic", "kind_of_order_is_decided_in_this_method": false, "net_moment_μB_per_formula_unit": 0.67, "dimensions_of_bonding": 3, "is_polar": true, "nearest_neighbours_Å": {"Ag–Ag": 2.77, "Pd–Pd": 2.77}, "neighbours": {"Pd1": "8 Pd (2 at 2.77 and 6 at 2.80 Å) and 4 Ag (2 at 2.79 and 2 at 2.81 Å) [anticuboctahedron]", "Pd2": "9 Pd (2 at 2.77 and 7 at 2.80 Å) and 3 Ag (1 at 2.77 and 2 at 2.84 Å) [anticuboctahedron]", "Ag": "2 Ag at 2.77 Å and 10 Pd at 2.77 to 2.84 Å [anticuboctahedron]"}, "lowest_mixture_of_other_formulas": [{"formula": "PdAg", "space_group": "R-3m", "share_of_atoms": 0.5, "formation_energy_eV_per_atom": -0.076, "structure_is_from": "the Materials Project"}, {"formula": "Pd", "share_of_atoms": 0.5}], "energy_above_that_mixture_meV_per_atom": 26}, "structure": {"cell": {"a": 2.769, "b": 9.205, "c": 4.866}, "sites": [["Pd", "2a", 0, 0, 0], ["Pd", "4d", 0, 0.2526, 0.3223], ["Ag", "2b", 0, 0.5, 0.9967]], "relaxed_in": "r²SCAN", "before_relaxation": {"source": "a calculated one from the Alexandria database", "space_group": "Imm2", "cell": {"a": 2.795, "b": 9.293, "c": 4.925}, "sites": [["Pd", "2a", 0, 0, 0], ["Pd", "4d", 0, 0.2526, 0.3213], ["Ag", "2b", 0, 0.5, 0.9967]]}}, "notes_on_the_results": {"notes": ["Another structure of this formula, one built by analogy with a form of Pd₃Au, in space group Pm-3m, lies 16 meV per atom below the crystal. That structure has a formation energy of −0.028 eV per atom and 15.5 Å³ per atom, and is listed with 4 atoms in its primitive cell. On its own mesh of k-points, that structure's gap is zero in r²SCAN.", "The magnetic order is undecided, since the lowest states are too close to rank with confidence. DFT often gives a metal weak moments that the real one lacks, so this one's may not be real."]}, "run_times": {"relaxation_and_ground_state": ["The learned potential PET-MAD, first guess at the structure, which DFT may not use (4 atoms): 17 s on 4 vCPUs (AMD EPYC).", "r²SCAN single point, 7 runs: from 9 s (4 atoms, 135 k-points, spin-polarised) to 74 s (8 atoms, 384 k-points, spin-polarised, light settings) on 4 vCPUs (Intel Xeon), summing to 4.5 min.", "r²SCAN single point (8 atoms, 384 k-points, spin-polarised, light settings): 28 s on 16 vCPUs (Intel Xeon).", "r²SCAN relaxation, 4 runs (4 atoms): from 12 s (648 k-points, spin-polarised, 4 steps) to 51 s (3,645 k-points, spin-polarised, 5 steps) on 16 vCPUs (Intel Xeon), summing to 1.9 min.", "r²SCAN single point with band energies (4 atoms, 3,645 k-points, bands at 520 k-points, spin-polarised): 37 s on 16 vCPUs (Intel Xeon).", "Together these used 66 vCPU-minutes."]}}